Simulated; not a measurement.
{"formula": "Fe(NH3)3F3", "space_group": "P2_1/c", "property": "orbital make-up of the electronic states", "method": {"name": "r²SCAN+U+rVV10 (U = 2.5 eV on Fe), with Löwdin's projections of the states", "program": "our DFT code", "known_error": "In our tests on eleven compounds of Cr to Ni, VASP's U, which acts on other orbitals than our DFT code's, gave the d states 1 to 9 points more of the valence edge, in one made the lowest empty state another band's, and moved the d states' centre up by up to 0.4 eV and the anion's p down by up to 0.6 in the five where those were compared, while another choice of orbitals often changes a share by 10 to 60% of itself."}, "notes": ["Our DFT code projects the states on free atoms' orbitals, made orthogonal by Löwdin's method, and our own script averages over energy, so counts and shares are approximate.", "A shell's centre is the mean energy of the middle 80% of its filled states, over all its element's atoms, and its marks are the means around their 10% and 90% points. Its count includes its share of the bonds, so a formally empty shell has one too.", "What a shell has below the lowest energy that is counted, as in the 2s bands of N, O and F, is left out, so its count can be short.", "Energies are from the valence-band top, and states are counted down to −12 eV. A shell may have gaps between its marks, so its centre is a mean and needn't be a level. Weight in a distant band can pull a mark far out, and the centre too.", "The U lowers the filled states of the shell that it acts on and raises the empty ones, so these figures depend on its size.", "The shares of the highest filled and the lowest empty state are means over any states that are degenerate with them. Those within 0.3 eV can differ, since a flatter band nearby can outweigh that state.", "The rest of the states lies in shells that aren't named, such as most elements' outer s, or in no orbital, as between the atoms. Most metals' empty p shells aren't projected on, so their neighbours' counts and shares take in part of that weight.", "The remaining notes are on the crystal's structure and ground state.", "In our tests on oxides, the gap in r²SCAN with a U missed measured ones by 0.5 eV on average, and was about as often too wide as too narrow.", "r²SCAN+U+rVV10 can choose the wrong magnetic order, or give one to a crystal that really has none."], "caution": "The crystal's structure or ground state is in some doubt; see the notes after the results.", "values": {"filled_shells": {"Fe 3d": {"electrons_per_atom": 5.6, "centre_eV": -5.7, "lower_mark_eV": -7.0, "upper_mark_eV": -2.0}, "N 2p": {"electrons_per_atom": 4.4, "centre_eV": -4.75, "lower_mark_eV": -6.8, "upper_mark_eV": -1.3}, "H 1s": {"electrons_per_atom": 0.4, "centre_eV": -6.17, "lower_mark_eV": -7.0, "upper_mark_eV": -4.9}, "F 2p": {"electrons_per_atom": 5.7, "centre_eV": -2.89, "lower_mark_eV": -5.0, "upper_mark_eV": -1.8}}, "shares_within_0.3_eV_of_the_valence_band_top_percent": {"N 2p": 64, "Fe 3d": 16, "F 2p": 10, "H 1s": 1, "the rest": 8}, "shares_within_0.3_eV_of_the_conduction_band_bottom_percent": {"Fe 3d": 94, "F 2p": 5, "H 1s": 1}, "shares_of_the_highest_filled_state_percent": {"N 2p": 66, "Fe 3d": 16, "F 2p": 10, "H 1s": 1, "the rest": 8}, "shares_of_the_lowest_empty_state_percent": {"Fe 3d": 95, "F 2p": 2, "H 1s": 1, "the rest": 1}}, "structure": {"cell": {"a": 7.245, "b": 9.496, "c": 10.463, "beta": 132.38}, "sites": [["Fe", "4e", 0.2257, 0.2471, 0.3531], ["N", "4e", 0.0701, 0.6593, 0.1705], ["N", "4e", 0.2113, 0.066, 0.2278], ["N", "4e", 0.4689, 0.6842, 0.6188], ["H", "4e", 0.0318, 0.6692, 0.0572], ["H", "4e", 0.0446, 0.0138, 0.1575], ["H", "4e", 0.0855, 0.5536, 0.1936], ["H", "4e", 0.2389, 0.706, 0.2662], ["H", "4e", 0.2366, 0.0882, 0.1449], ["H", "4e", 0.3191, 0.7498, 0.5365], ["H", "4e", 0.3462, 0.5051, 0.8167], ["H", "4e", 0.4118, 0.5853, 0.5665], ["H", "4e", 0.4894, 0.1807, 0.7663], ["F", "4e", 0.0077, 0.6564, 0.8652], ["F", "4e", 0.2494, 0.0844, 0.9684], ["F", "4e", 0.4625, 0.1604, 0.5775]], "relaxed_in": "r²SCAN+U+rVV10 (U = 2.5 eV on Fe)", "starting_structure": "a calculated one from the Materials Project"}, "ground_state": {"method": "r²SCAN+U+rVV10", "program": "our DFT code", "energy_above_hull_meV_per_atom": 0, "magnetic_order": "antiferromagnetic"}, "notes_on_the_results": {"notes": ["The remaining notes are on the crystal's structure and ground state.", "The lowest calculated mixture of competing phases rests on the fitted energy of Fe, with which that metal's compounds are usually off by 0.1 eV for each of its atoms, and seldom by over 0.3. Alloys and other metal-rich compounds of Fe are left out in r²SCAN+U+rVV10, and one of them might lower the mixture."]}, "run_times": {"this_property": ["Our DFT code, r²SCAN+U+rVV10 single point with density of states (64 atoms, 48 k-points, 336-point k-mesh for the density of states, spin-polarised): 8.2 min on 16 vCPUs (AMD EPYC)."]}}